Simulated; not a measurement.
{"formula": "BaLuCuFeO5", "space_group": "P4mm", "property": "altermagnetism and spin splitting", "method": {"name": "r²SCAN+U (U = 3 eV on Cu and 2.5 eV on Fe)", "program": "dft", "known_error": "Its classing of a given order agreed with a second analysis for all 137 antiferromagnets in our tests, so it is as sure as the calculated order and structure."}, "notes": ["In the calculated order, spins are opposed in all of the Cu–Fe pairs at 3.48 Å and in all of the Cu–Cu pairs at 3.84 Å. The real crystal's pattern can be another.", "The remaining notes are on the crystal's structure and ground state.", "In our tests on ten oxides and oxychlorides of divalent Cu, the gap in r²SCAN with a U missed measured ones by 0.4 eV on average, and was from 1.0 too narrow to 0.4 too wide.", "r²SCAN+U can choose the wrong magnetic order, or give one to a crystal that really has none.", "Where Cu is beyond divalent, the gap and the moments can be false: r²SCAN with a U gave both to LaCuO₃, whose films are paramagnetic metals (Wang et al., arXiv:2504.07369, 2025)."], "values": {"is_altermagnet": false, "largest_spin_moment_within_a_sphere_μB": 3.72}, "structure": {"cell": {"a": 3.84, "c": 7.758}, "sites": [["Ba", "1a", 0, 0, 0], ["Lu", "1a", 0, 0, 0.4648], ["Cu", "1b", 0.5, 0.5, 0.2573], ["Fe", "1b", 0.5, 0.5, 0.7056], ["O", "1b", 0.5, 0.5, 0.9445], ["O", "2c", 0.5, 0, 0.2823], ["O", "2c", 0.5, 0, 0.6366]], "relaxed_in": "r²SCAN+U (U = 3 eV on Cu and 2.5 eV on Fe)", "starting_structure": "a calculated one from the Materials Project"}, "ground_state": {"method": "r²SCAN+U", "program": "dft", "energy_above_hull_meV_per_atom": 5, "magnetic_order": "antiferromagnetic"}, "notes_on_the_results": {"notes": ["It isn't an altermagnet, since a translation takes one spin's atoms to the other's, which makes the two spins' bands the same at every k-point. None of the orders that were searched is one."]}}